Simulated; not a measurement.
{"formula": "MgZnSe2", "space_group": "Pmn2_1", "property": "point defect", "of": {"defect": "Al on Zn's site"}, "method": {"name": "HSE06 supercell at one k-point, with the atoms held where r²SCAN+rVV10 left them after a search in PBEsol, and corrected for its size", "program": "VASP 6.6.1, with our DFT code for the band gap and the permittivities, and pydefect 0.10.1 for the correction", "known_error": "Twenty donors' levels were 0.13 eV from measured ones on average, but the eight deeper than 0.1 eV were 0.3 off and the worst 1.2."}, "notes": ["Charges from +1 to −1 were calculated, in a supercell of 48 atoms whose images lie 10.0 Å apart. There, at one mean-value k-point, away from Γ, VASP relaxed twelve defect structures with PBEsol, and then, with r²SCAN+rVV10, the best at each charge that the defect held. A relaxation stops, often at its first step in the second functional, once it is predicted to gain under 4 meV more in the first or 8 meV in the second, and that gain is counted. One that runs out of steps may have up to 50 meV left. The size correction (after Kumagai and Oba) uses a static permittivity of 7.8 to 8.0 by axis.", "Only the nearest neighbours are listed, so longer bonds may be left out.", "The remaining notes are on the crystal's structure and ground state.", "The gap in r²SCAN+rVV10 is typically 20 to 30% too narrow, by our tests."], "caution": "Some of these results are doubtful; see the notes after them.", "structure": {"cell": {"a": 4.08, "b": 8.203, "c": 5.783}, "sites": [["Mg", "2a", 0, 0.1315, 0], ["Zn", "2a", 0, 0.6188, 0.004], ["Se", "2a", 0, 0.3832, 0.264], ["Se", "2a", 0, 0.8679, 0.2374]], "relaxed_in": "r²SCAN+rVV10", "starting_structure": "a calculated one from the Alexandria database"}, "values": {"host_band_gap_eV": 2.98, "stable_charges": [1, 0], "transition_levels": [{"charges": "+1/0", "above_valence_band_eV": 2.94, "below_conduction_band_eV": 0.04, "kind": "shallow donor"}]}, "ground_state": {"method": "r²SCAN+rVV10", "program": "our DFT code", "energy_above_hull_meV_per_atom": 25, "magnetic_order": "none"}, "notes_on_the_results": {"notes": ["VASP then ran HSE06 on four of the defect's structures and on the perfect cell, with the atoms held. Those are the states that were stable in r²SCAN or might become so, and the hybrid hasn't tested any other charge. The valence-band top is the perfect cell's highest level, moved by r²SCAN's step from its k-point to the true top, and the gap of 3.0 eV is HSE06's by our DFT code.", "As the Fermi level rises through the gap, the defect's charge goes from +1 to 0. (+1/0) is shallow: no deeper state of its electron was found, and a hydrogen-like model with a calculated band mass of 0.18 free-electron masses binds it by roughly 0.039 eV. No negative state was found to be stable in the gap (though the crossing (+1/−1) lies only 0.26 eV inside the conduction band).", "Counting from the valence-band top, the study from r²SCAN+rVV10's energies, in the same gap, has (+1/0) shallow, about 0.039 eV from the conduction-band bottom by a hydrogen-like model.", "At a charge of +1, it has 4 Se at 2.41 Å, where Zn had 4 Se at 2.46 Å.", "A shallow level's depth isn't the hybrid's own, since the model takes its mass and permittivity from the study in r²SCAN. HSE06 often makes so wide a gap too narrow, by a few tenths of an eV or, in the widest, by over 2 eV, so levels may lie further from one edge or both than is given, and one just inside the true gap may be missed.", "Another form of this crystal is 1 meV per atom lower, so this one may be unstable to a distortion that this supercell can't hold."]}, "run_times": {"this_property": ["Our DFT code, r²SCAN single point, 2 runs (8 atoms): 10 s (48 k-points) and 13 s (210 k-points) on 4 vCPUs.", "Our DFT code, r²SCAN single point with band energies, 3 runs (8 atoms): from 6 s (48 k-points, bands at 4 k-points) to 13 s (48 k-points, bands at 87 k-points) on 4 vCPUs (AMD EPYC), summing to 26 s.", "Our DFT code, HSE06 single point (8 atoms, 64 k-points): 44 s on 16 vCPUs (Intel Xeon).", "Our DFT code, r²SCAN DFPT Γ-point phonons, permittivity and Born charges with their ground state (8 atoms, 80 k-points, 350-point k-mesh for the density and further k-points of its own for the field's response): 2.2 min on 4 vCPUs (AMD EPYC 9R45).", "pydefect, finite-size charge corrections, 16 runs: 2 to 4 s each on 4 vCPUs (AMD EPYC), summing to 38 s.", "Its runs, timed or not, include those on the perfect crystal, and the semilocal search for the defect's structures."]}}